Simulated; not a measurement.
{"formula": "Cs2LiVS4", "space_group": "Fddd", "property": "effective masses", "method": {"name": "r²SCAN+rVV10 without spin–orbit coupling or phonons, as the bare bands' conductivity masses, averaged over each edge's carriers at 300 K", "program": "The DFT code and BoltzTraP2 26.3.1", "known_error": "In our tests against HSE06 with spin–orbit coupling, r²SCAN's mean masses were 8% off for the electrons of 12 semiconductors and 13% off for the holes of nine, which were mostly too light."}, "notes": ["A carrier's mass is the harmonic mean over directions.", "The distance to the next band is the least at one k-point, among the states within 0.1 eV of the edge.", "The remaining notes are on the crystal's structure and ground state.", "The gap in r²SCAN+rVV10 is typically 20 to 30% too narrow, by our tests."], "structure": {"origin_choice": 2, "cell": {"a": 5.831, "b": 13.601, "c": 24.207}, "sites": [["Cs", "16g", 0.125, 0.125, 0.4475], ["Li", "8a", 0.125, 0.125, 0.125], ["V", "8b", 0.125, 0.125, 0.625], ["S", "32h", 0.0921, 0.2847, 0.9257]], "relaxed_in": "r²SCAN+rVV10", "starting_structure": "a measured one from the Crystallography Open Database"}, "values": {"electron_mass_mₑ": 1.7, "electron_masses_by_direction_mₑ": {"along a": 1.1, "along b": 2.3, "along c": 2.4}, "electron_density_of_states_mass_mₑ": 1.7, "effective_density_of_conduction_states_at_300_K_per_cm3": 5.6e+19, "conduction_bottom_at": "Γ", "distance_to_the_next_conduction_band_eV": 0.03, "hole_mass_mₑ": 2.5, "hole_masses_by_direction_mₑ": {"along a": 1.5, "along b": 2.1, "along c": 28}, "hole_density_of_states_mass_mₑ": 3.2, "effective_density_of_valence_states_at_300_K_per_cm3": 1.4e+20, "valence_top_at": "Γ", "distance_to_the_next_valence_band_eV": 0.0}, "ground_state": {"method": "r²SCAN+rVV10", "program": "dft", "energy_above_hull_meV_per_atom": 0, "magnetic_order": "none"}, "run_times": {"this_property": ["r²SCAN+rVV10 single point with band energies, 5 runs (16 atoms, 20 k-points): from 5 s (bands at 27 k-points) to 23 s (bands at 320 k-points) on 16 vCPUs (AMD EPYC), summing to 80 s.", "BoltzTraP2, band interpolation and Boltzmann transport (16 atoms, 10 bands, 245 irreducible k-points): 5 s on 4 vCPUs (AMD EPYC).", "Together these used 22 vCPU-minutes."]}}